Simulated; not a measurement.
{"material": "amorphous SiO₂/largely crystalline HfO₂ with an oxide layer of 75% Y and 25% Tl", "family": "dipole layers between amorphous silica and largely crystalline hafnia", "design": {"dopant": "Tl", "codopant": "Y", "share": 75}, "added_cations_1e14_per_cm2": {"Tl": 1.81, "Y": 5.44}, "method": "Learned potentials made this structure. NEP89 quenched the two films, and PET-MAD relaxed them, and then, with every mass set to 25 u, melted the middle of the stack at 5000 K, held it at 3200 K for 4.5 ps, cooled it to 1400 K in 9 ps and then to 100 K, and relaxed it. r²SCAN at 500 eV (PAW, Γ point, dipole correction) then relaxed it for up to 12 steps, towards 0.12 eV/Å. Atoms tagged 0 stayed where the potentials put them, and those tagged 2 moved as one body. The undoped stacks' and crystalline oxides' values were calculated beforehand in the DFT code, with the same PAW files. A threshold shift is the vacuum step of a blank, which is the same stack with a layer of HfO₂, less this stack's.", "check_against_measurements": "This method missed its check: for six elements, differences between mean shifts were 0.32 V off, where 0.25 was allowed and predicting no change gives 0.44. That supports a large change's direction, and not its size. The other quantities are unchecked. No measured shift was compared for Tl. Measured with Y alone, in other stacks: −0.14 V for 0.1 nm of its oxide, and −0.22 V for 0.7 nm (Zheng et al., IEEE Transactions on Electron Devices, 2022).", "limits": "There is no silicon channel, gate metal or fixed charge, and the layer was put at the interface by hand. The potentials have no explicit long-range electrostatics. PET-MAD's energies favour large dipoles more than r²SCAN's do, so it probably exaggerates differences between layers. The slab's free faces can set its gap. The melt's height is fixed by an assumed volume for each oxide, which the added thickness mostly repeats.", "note": "This is one small glass. Its step scatters from glass to glass by 0.6 to 1.2 V, depending on the layer, so only the mean of many is a prediction. A state's shares are as the DFT code divides it among the atoms, and another division would give other shares.", "zero_of_the_shifts": "The blank only adds HfO₂ to HfO₂, which should shift nothing, yet its vacuum step lies 0.26 ± 0.05 V from that of the stack with no layer, for an unknown cause. So the zero of these shifts is unsure by about that much, and those from the blank were mostly more negative than the measured ones.", "threshold_shift_of_all_cells_V": {"mean": -0.614, "standard_error": 0.071, "cells": 126, "mean_from_the_stack_with_no_layer": -0.345}, "r2SCAN": {"vacuum_step_hafnia_less_silica_eV": -0.511, "slab_gap_eV": 4.241, "highest_filled_state_shares": {"O": 0.95, "Si": 0.0, "Hf": 0.05, "Y": 0.0, "Tl": 0.0}, "lowest_empty_state_shares": {"O": 0.47, "Si": 0.04, "Hf": 0.29, "Y": 0.02, "Tl": 0.18}, "threshold_shift_V": -0.765, "largest_force_left_eV_per_angstrom": 0.116, "dopants": {"Tl": {"effective_coordination_number": 4.59, "oxygen_bond_angstrom": 2.789, "share_of_its_oxygens_on_Si": 0.75, "share_of_its_oxygens_on_Hf": 0.42}, "Y": {"effective_coordination_number": 5.63, "oxygen_bond_angstrom": 2.278, "share_of_its_oxygens_on_Si": 0.39, "share_of_its_oxygens_on_Hf": 0.74}}, "Si_O_Si_bridges": 40, "oxygens_on_one_Si": 16, "O_O_bonds": 0}, "structure_from_the_learned_potentials": {"cell_angstrom": [10.5, 10.5, 29.0], "elements": "O O O O O O Si O Si Si Si O O O O O Si Si Si O O O O O O Si Si Si O O O Si O O O O Si O O O O Si O O O O Si Si O O Si Si O O Si O O O O O Si Si Si Si O O O Si O O O Si O O Hf O O Hf Hf Hf O O O Hf O O O O Hf O O O Hf O O Hf O O O O Hf O Hf O O Hf O O O O O O Hf Hf Hf O Hf Hf O O O Hf Hf O Hf O O O Hf O Hf O O O O O O O O Hf Hf O O Hf O O Y Y Y O O O O O Y Y Y Tl O Tl O O", "tags": "010001100100101110101101100111011110100001101111011100001100000110101010222211121121122122122121222111221222211122111111122211121211212121222211111111111111111111", "positions_angstrom": [[2.609, 7.785, 8.175], [6.454, 5.048, 12.104], [5.663, 5.964, 8.392], [4.306, 8.141, 6.227], [8.296, 1.01, 6.064], [9.031, 8.614, 11.477], [10.1, 1.874, 11.607], [8.242, 5.737, 7.387], [5.286, 4.387, 8.326], [9.371, 8.538, 13.09], [10.488, 8.053, 6.341], [6.395, 3.799, 7.316], [4.946, 5.693, 18.06], [2.153, 3.563, 5.607], [5.225, 4.05, 9.925], [1.354, 9.755, 9.184], [1.746, 7.817, 14.057], [8.825, 5.439, 5.901], [1.347, 8.171, 9.036], [3.838, 4.085, 7.664], [5.42, 0.375, 10.546], [2.594, 7.037, 12.899], [0.274, 1.742, 5.897], [8.642, 1.813, 12.345], [1.904, 4.111, 14.482], [6.728, 1.001, 6.394], [0.624, 3.317, 6.141], [3.534, 6.499, 18.368], [7.74, 7.082, 9.666], [10.158, 0.548, 10.666], [6.477, 1.127, 8.022], [6.052, 10.47, 9.113], [1.193, 6.596, 15.014], [7.446, 9.691, 9.48], [3.965, 4.116, 12.306], [6.797, 8.0, 7.411], [0.948, 3.352, 9.263], [1.538, 8.068, 5.823], [9.853, 0.628, 8.091], [2.889, 5.972, 6.152], [6.051, 10.086, 5.97], [3.203, 7.533, 11.457], [1.487, 1.805, 9.16], [4.785, 4.361, 5.247], [0.237, 8.787, 16.161], [1.885, 4.369, 10.009], [0.635, 5.071, 14.565], [0.464, 0.558, 9.271], [9.567, 6.902, 5.603], [10.178, 3.129, 10.425], [5.376, 9.8, 11.819], [7.707, 8.464, 10.546], [9.976, 4.324, 5.571], [4.895, 9.647, 8.291], [7.15, 6.618, 8.204], [6.222, 2.207, 5.41], [3.534, 0.569, 16.516], [1.84, 7.623, 10.513], [7.487, 4.775, 5.138], [0.604, 3.731, 7.695], [3.409, 4.463, 6.13], [5.507, 8.925, 6.973], [6.265, 3.812, 5.696], [5.001, 4.928, 11.38], [4.288, 6.404, 11.017], [0.049, 7.833, 7.993], [0.867, 2.057, 12.548], [2.859, 7.511, 6.591], [6.444, 8.589, 11.561], [9.984, 9.557, 5.992], [5.878, 0.184, 13.102], [9.77, 0.587, 6.484], [8.793, 3.645, 21.848], [1.8, 8.896, 21.855], [7.043, 10.31, 22.334], [3.543, 1.25, 23.862], [0.042, 4.691, 20.167], [6.885, 6.574, 17.261], [3.349, 1.146, 18.536], [5.295, 2.397, 23.436], [10.373, 5.011, 13.128], [3.549, 10.177, 20.131], [3.548, 8.941, 23.813], [8.384, 3.776, 16.524], [7.875, 2.91, 14.72], [1.796, 6.174, 22.046], [7.046, 6.5, 23.858], [6.981, 10.049, 20.22], [7.044, 5.06, 22.332], [1.795, 3.646, 21.851], [5.177, 1.818, 19.386], [5.298, 3.643, 21.849], [3.544, 10.309, 22.337], [5.179, 9.856, 18.053], [8.794, 8.894, 21.852], [5.326, 8.824, 19.787], [0.046, 6.5, 23.86], [5.293, 0.922, 22.048], [7.045, 1.251, 23.858], [3.229, 7.757, 17.316], [8.896, 9.605, 16.178], [10.08, 0.876, 16.471], [8.794, 2.397, 23.433], [3.546, 3.692, 23.807], [10.311, 7.678, 19.147], [1.797, 7.645, 23.438], [1.795, 0.924, 22.047], [0.044, 1.252, 23.86], [3.547, 6.498, 23.858], [9.865, 3.146, 17.88], [6.941, 7.682, 19.162], [3.432, 3.191, 18.292], [0.045, 10.311, 22.336], [3.545, 5.06, 22.332], [7.546, 1.046, 13.956], [8.836, 9.885, 13.972], [5.246, 3.814, 19.408], [1.896, 3.998, 19.581], [6.962, 4.674, 20.19], [5.801, 7.858, 16.117], [7.214, 5.303, 15.711], [5.296, 7.646, 23.434], [1.795, 2.397, 23.436], [0.044, 8.942, 23.811], [8.752, 3.886, 19.58], [3.738, 7.45, 19.703], [8.628, 1.861, 19.56], [8.795, 0.921, 22.045], [8.74, 8.765, 19.731], [5.293, 8.894, 21.849], [4.32, 9.062, 16.335], [8.728, 10.073, 18.188], [5.296, 6.172, 22.043], [1.502, 2.031, 19.354], [7.042, 8.943, 23.808], [3.624, 4.756, 20.274], [7.045, 3.694, 23.81], [8.551, 5.385, 17.996], [0.042, 3.693, 23.807], [0.045, 5.061, 22.333], [8.796, 7.646, 23.437], [8.796, 6.173, 22.046], [10.401, 10.147, 20.196], [10.293, 1.158, 18.556], [8.657, 7.268, 13.718], [2.077, 5.728, 18.319], [10.408, 6.71, 17.154], [1.781, 3.989, 12.158], [6.913, 0.987, 18.347], [7.291, 0.433, 15.892], [3.935, 8.998, 11.753], [6.942, 3.224, 17.892], [8.452, 7.755, 16.812], [1.604, 10.4, 18.058], [8.061, 5.226, 13.595], [1.463, 0.047, 15.828], [1.709, 8.819, 19.628], [7.57, 2.812, 10.095], [9.987, 4.9, 15.703], [4.318, 4.017, 14.938], [0.504, 8.6, 13.333], [2.738, 8.876, 14.831]]}, "structure_after_r2SCAN": {"cell_angstrom": [10.5, 10.5, 29.0], "elements": "O O O O O O Si O Si Si Si O O O O O Si Si Si O O O O O O Si Si Si O O O Si O O O O Si O O O O Si O O O O Si Si O O Si Si O O Si O O O O O Si Si Si Si O O O Si O O O Si O O Hf O O Hf Hf Hf O O O Hf O O O O Hf O O O Hf O O Hf O O O O Hf O Hf O O Hf O O O O O O Hf Hf Hf O Hf Hf O O O Hf Hf O Hf O O O Hf O Hf O O O O O O O O Hf Hf O O Hf O O Y Y Y O O O O O Y Y Y Tl O Tl O O", "tags": "010001100100101110101101100111011110100001101111011100001100000110101010222211121121122122122121222111221222211122111111122211121211212121222211111111111111111111", "positions_angstrom": [[2.609, 7.785, 8.175], [6.332, 5.069, 11.916], [5.663, 5.964, 8.392], [4.306, 8.141, 6.227], [8.296, 1.01, 6.064], [8.906, 8.663, 11.361], [10.021, 1.82, 11.581], [8.242, 5.737, 7.387], [5.286, 4.387, 8.326], [9.164, 8.636, 12.963], [10.488, 8.053, 6.341], [6.395, 3.799, 7.316], [4.41, 5.814, 17.664], [2.153, 3.563, 5.607], [5.122, 3.992, 9.889], [1.392, 9.762, 9.117], [1.476, 7.866, 13.863], [8.825, 5.439, 5.901], [1.324, 8.177, 9.002], [3.838, 4.085, 7.664], [5.313, 0.402, 10.49], [2.405, 7.026, 12.82], [0.274, 1.742, 5.897], [8.481, 1.815, 12.111], [1.603, 4.195, 14.441], [6.728, 1.001, 6.394], [0.624, 3.317, 6.141], [3.008, 6.655, 17.966], [7.705, 7.074, 9.663], [10.229, 0.504, 10.66], [6.477, 1.127, 8.022], [6.011, 10.507, 9.098], [0.856, 6.692, 14.826], [7.393, 9.717, 9.437], [3.845, 4.061, 12.274], [6.797, 8.0, 7.411], [0.993, 3.335, 9.246], [1.538, 8.068, 5.823], [9.853, 0.628, 8.091], [2.889, 5.972, 6.152], [6.051, 10.086, 5.97], [3.054, 7.48, 11.387], [1.522, 1.794, 9.117], [4.785, 4.361, 5.247], [-0.221, 8.889, 15.885], [1.906, 4.354, 10.01], [0.339, 5.16, 14.374], [0.492, 0.552, 9.247], [9.567, 6.902, 5.603], [10.246, 3.08, 10.426], [5.186, 9.781, 11.709], [7.582, 8.482, 10.478], [9.976, 4.324, 5.571], [4.895, 9.647, 8.291], [7.15, 6.618, 8.204], [6.222, 2.207, 5.41], [3.031, 0.757, 16.116], [1.689, 7.572, 10.463], [7.487, 4.775, 5.138], [0.604, 3.731, 7.695], [3.409, 4.463, 6.13], [5.507, 8.925, 6.973], [6.265, 3.812, 5.696], [4.839, 4.876, 11.317], [4.123, 6.346, 10.957], [0.049, 7.833, 7.993], [0.674, 2.003, 12.669], [2.859, 7.511, 6.591], [6.29, 8.594, 11.455], [9.984, 9.557, 5.992], [5.588, 0.17, 13.005], [9.77, 0.587, 6.484], [8.205, 3.792, 21.437], [1.212, 9.043, 21.444], [6.456, 10.457, 21.923], [2.956, 1.397, 23.452], [-0.516, 4.857, 19.771], [6.38, 6.678, 16.926], [2.817, 1.288, 18.129], [4.707, 2.544, 23.025], [10.216, 5.072, 12.878], [3.0, 10.315, 19.723], [2.961, 9.088, 23.403], [7.934, 3.883, 16.209], [7.54, 3.043, 14.372], [1.209, 6.321, 21.635], [6.458, 6.648, 23.447], [6.42, 10.186, 19.82], [6.457, 5.207, 21.921], [1.208, 3.793, 21.44], [4.631, 1.984, 18.981], [4.711, 3.79, 21.438], [2.957, 10.456, 21.926], [4.672, 10.044, 17.684], [8.207, 9.041, 21.441], [4.762, 8.966, 19.398], [-0.541, 6.648, 23.449], [4.706, 1.07, 21.637], [6.458, 1.398, 23.447], [2.828, 7.92, 16.92], [8.444, 9.68, 15.889], [9.6, 1.001, 16.11], [8.207, 2.545, 23.022], [2.959, 3.839, 23.397], [9.777, 7.805, 18.827], [1.21, 7.792, 23.027], [1.208, 1.071, 21.636], [-0.543, 1.399, 23.45], [2.96, 6.646, 23.448], [9.432, 3.298, 17.553], [6.368, 7.804, 18.808], [2.877, 3.341, 17.844], [-0.542, 10.458, 21.925], [2.958, 5.207, 21.921], [7.248, 1.161, 13.707], [8.573, 10.01, 13.73], [4.671, 3.966, 19.044], [1.306, 4.132, 19.151], [6.392, 4.819, 19.778], [5.387, 8.003, 15.764], [6.793, 5.42, 15.376], [4.708, 7.793, 23.023], [1.208, 2.544, 23.025], [-0.543, 9.089, 23.4], [8.199, 4.012, 19.226], [3.19, 7.578, 19.32], [8.115, 2.001, 19.171], [8.208, 1.068, 21.635], [8.18, 8.876, 19.338], [4.706, 9.042, 21.438], [3.928, 9.236, 15.96], [8.219, 10.222, 17.842], [4.708, 6.319, 21.632], [1.003, 2.155, 18.994], [6.455, 9.09, 23.397], [3.027, 4.887, 19.855], [6.458, 3.841, 23.399], [8.054, 5.498, 17.65], [-0.545, 3.84, 23.396], [-0.542, 5.208, 21.922], [8.208, 7.793, 23.026], [8.209, 6.32, 21.635], [9.858, 10.286, 19.797], [9.802, 1.283, 18.18], [8.464, 7.391, 13.648], [1.537, 5.91, 17.9], [9.911, 6.817, 16.86], [1.673, 3.928, 12.156], [6.4, 1.126, 17.991], [6.873, 0.567, 15.587], [3.77, 8.958, 11.62], [6.462, 3.344, 17.501], [7.958, 7.886, 16.603], [1.096, 10.552, 17.66], [7.862, 5.334, 13.391], [0.981, 0.186, 15.396], [1.162, 8.963, 19.227], [7.683, 3.183, 10.007], [9.556, 5.019, 15.369], [3.957, 3.747, 15.183], [0.289, 8.702, 13.129], [2.387, 9.023, 14.548]]}, "run_times": ["melt and quench of 2 cells with the learned potential PET-MAD, 64 runs (162 atoms): 1,993 to 5,493 s each on 4 vCPUs (AMD EPYC, Intel Xeon).", "r²SCAN relaxation, 126 runs (162 atoms): 98 to 1,571 s each on 16 vCPUs (AMD EPYC, Intel Xeon).", "HSE06 single point, 3 runs (162 atoms): 834 to 1,563 s each on 16 vCPUs (Intel Xeon)."]}